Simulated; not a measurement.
{"material": "amorphous Ge₄₀Si₂₃S₃₇", "nominal_atomic_percent": {"Ge": 40.0, "S": 37.0, "Si": 23.0}, "how_its_cells_were_made": "A learned potential (a NEP) cooled 6 melts of about 100 atoms (starting temperature 1200 K) at 0.7 K/ps, under 0.3 GPa, and another, PET-MAD, annealed them. VASP, in r²SCAN+rVV10 without spin, then relaxed each glass's atoms and volume at 0 K. The melts were cooled under a load, which was chosen to bring six trial glasses near their measured densities. So fast a quench leaves more disorder than a real glass has, and the composition may really crystallise or unmix.", "cells": 6, "density": {"method": "The volume that VASP's r²SCAN+rVV10 gave after the learned potential's quench.", "known_error": "It was about 4% under the measured density in 32 chalcogenide glasses and films.", "g_per_cm3": 3.3}, "thermal_conductivity": {"method": "Calculated by the harmonic theory of Allen and Feldman, in r²SCAN+rVV10 without spin, by our plane-wave PAW DFT code. That relaxed each cell's atoms again at its volume, to 0.003 eV/Å, and found its force constants by perturbation theory, at 300 eV and Γ. They were interpolated to 4×4×4 wavevectors, with the long-ranged forces of the Born charges. Those forces are left out in cells 4 and 5, where the filled and empty levels at that k-point, which may be a defect's, lie within 0.5 eV, and the levels there are smeared by 0.05 eV. A mode's diffusivity sums its couplings to the others by the heat flux, and we gave that sum's delta function a Gaussian's standard deviation of 0.67 to 0.7 meV, which is four spacings of the lower half of the modes. The modes have Bose–Einstein statistics, and the structure is frozen at every temperature. Anharmonicity, the long free paths of sound waves, any electrons' heat and a film's interfaces are left out.", "known_error": "It usually reads low, and it failed its check on changes. For about 35 chalcogenide glasses and films at room temperature, it gave a median of about 0.75 of the measured value, and 0.6 to 1.15 for eight in ten. Most bulk selenides read about 0.7, as did Ge₂Sb₂Te₅, the best-measured film, while one laboratory's films and two Te-rich glasses mostly read high. It followed the changes among bulk Ge–Ga–Se glasses, but among like tellurides it did worse than assuming none. Other temperatures are unchecked, and many such glasses soften or crystallise below 600 K.", "numerical_tests": "In tests on about ten chalcogenide cells, another k-point moved the value at 300 K by up to 4%, and the recommended 500 eV by about 1% at most. Leaving out the Born charges' forces lowered it by 2 to 6%. VASP's force constants, with our own sum, gave 7% more in one cell. Twice the atoms moved GeSe₂'s by −1 ± 3%.", "at_300_k_w_per_m_k": 0.281, "its_standard_error_over_the_cells": 0.002, "by_cell_at_300_k_w_per_m_k": {"1": 0.28, "2": 0.276, "3": 0.286, "4": 0.285, "5": 0.272, "6": 0.284}, "thermal_diffusivity_at_300_k_mm2_per_s": 0.185, "by_temperature_w_per_m_k": {"100 K": 0.224, "150 K": 0.254, "200 K": 0.268, "250 K": 0.276, "300 K": 0.281, "400 K": 0.286, "500 K": 0.288, "600 K": 0.289}}, "minimum_thermal_conductivity": {"method": "Cahill and Pohl's formula, for comparison, with the speeds of sound from Voigt's averages of VASP's r²SCAN+rVV10 elastic constants. For those a learned potential proposed how the ions follow a strain.", "known_error": "It reads high. For about 35 chalcogenides, the value at 300 K was a median 1.3 times the measured one, and 1.1 to 2.1 for eight in ten. Such cells' Young's moduli average about 14% under the measured ones, so the speeds are probably a little low.", "longitudinal_and_transverse_speeds_km_per_s": [4.22, 2.49], "at_300_k_w_per_m_k": 0.58, "at_high_temperature_w_per_m_k": 0.62}, "thermodynamics": {"method": "Our harmonic sums over the same r²SCAN+rVV10 modes of our DFT code, at constant volume.", "known_error": "They weren't checked against measurements. They leave out anharmonicity, expansion, the glass transition and the configurational entropy.", "heat_capacity_j_per_g_k": {"100 K": 0.259, "150 K": 0.346, "200 K": 0.401, "250 K": 0.436, "300 K": 0.459, "400 K": 0.486, "500 K": 0.499, "600 K": 0.507}, "vibrational_entropy_at_300_k_j_per_k_and_mole_of_atoms": 28.8, "zero_point_energy_mev_per_atom": 44.6}, "vibrations": {"method": "Our sums over the same harmonic r²SCAN+rVV10 modes and Allen–Feldman diffusivities of our DFT code, with the cells pooled. A participation ratio is 1 where all atoms share a mode's energy equally.", "known_error": "They weren't checked against measurements. In four cells of various glasses, VASP's wavenumbers agreed within about 5 cm⁻¹ (root mean square). So small a cell describes the lowest band poorly, and overstates a localised mode's participation ratio.", "columns": ["per cent of the modes", "their mean diffusivity in mm²/s", "per cent of the conductivity at 300 K", "their mean participation ratio at Γ", "per cent of the infrared intensity at Γ, by the Born charges of cells 1, 2, 3 and 6"], "by_wavenumber_per_cm": {"0 to 50": [3.7, 0.75, 17.2, 0.36, 0.3], "50 to 100": [16.7, 0.343, 35.0, 0.43, 2.1], "100 to 150": [15.7, 0.243, 22.9, 0.43, 3.4], "150 to 200": [11.9, 0.169, 11.7, 0.41, 3.5], "200 to 250": [11.5, 0.111, 7.2, 0.31, 3.6], "250 to 300": [9.5, 0.053, 2.7, 0.19, 6.6], "300 to 350": [6.5, 0.025, 0.8, 0.1, 9.0], "350 to 400": [6.3, 0.021, 0.6, 0.08, 6.7], "400 to 450": [4.7, 0.015, 0.3, 0.07, 11.9], "450 to 500": [5.6, 0.039, 0.9, 0.09, 30.0], "500 to 550": [5.5, 0.025, 0.5, 0.08, 15.9], "550 to 600": [2.3, 0.015, 0.1, 0.06, 7.0], "600 to 650": [0.1, 0.001, 0.0, 0.04, 0.0]}}, "dielectric_response": {"method": "Perturbation theory in r²SCAN+rVV10 by our DFT code, on one shifted k-point, with the ions' part from the harmonic modes at Γ. One soft mode can dominate that part in a cell, so these are medians over cells 1, 2, 3 and 6.", "known_error": "These weren't checked against measurements, and defect levels in a quenched cell's gap can inflate them. In 99 chalcogenide cells the electronic constant was a median 6% above that of a method in VASP, and the static one 9%. In cells 1, 2, 3 and 6, the program warned that the k-points may be too few for this response.", "electronic_dielectric_constant": 9.66, "static_dielectric_constant": 12.7, "mean_born_charges_e": {"Ge": 0.61, "S": -1.79, "Si": 1.82}}, "run_times": ["r²SCAN+rVV10 relaxation, perturbation theory with a field and Allen–Feldman sums in our DFT code, 4 runs (100 atoms): 422 to 759 s each on 16 vCPUs (AMD EPYC).", "r²SCAN+rVV10 relaxation, perturbation theory and Allen–Feldman sums in our DFT code, 2 runs (100 atoms): 418 to 449 s each on 16 vCPUs (AMD EPYC)."]}